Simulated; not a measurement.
{"formula": "Nb6MnSn", "space_group": "Pm-3", "property": "Mössbauer parameters", "of": {"nucleus": "119Sn"}, "method": {"name": "r²SCAN", "program": "dft", "known_error": "In our tests its isomer shifts missed 27 measured ones by 0.12 mm/s on average, and its splittings were typically a quarter off, and too large for tin(II)."}, "notes": ["The parameters are for atoms at rest. Velocities are for the γ ray of 23.87 keV.", "The hyperfine field rests on the calculated magnetic order, leaves out its orbital and dipolar parts, and isn't given as a value. At Sb in Pd₂MnSb it was 15% too large (Phys. Rev. C 13, OSTI 7362589).", "The isomer shift is against CaSnO₃ or SnO₂, from the density at the nucleus by a straight line that is fitted to the measured shifts of 27 sites. How well it ranks similar crystals hasn't been tested.", "The values leave out spin–orbit coupling.", "The remaining notes are on the crystal's structure and ground state.", "r²SCAN can give a metal moments that are too large, or that the real one lacks, and can choose the wrong order."], "structure": {"cell": {"a": 5.237}, "sites": [["Nb", "6f", 0.2418, 0, 0.5], ["Mn", "1a", 0, 0, 0], ["Sn", "1b", 0.5, 0.5, 0.5]], "relaxed_in": "r²SCAN", "starting_structure": "a calculated one from the Alexandria database"}, "values": {"sites": {"Sn": {"isomer_shift_mm_per_s": 1.45, "quadrupole_splitting_mm_per_s": 0, "contact_hyperfine_field_T": null}}}, "ground_state": {"method": "r²SCAN", "program": "dft", "energy_above_hull_meV_per_atom": 14, "magnetic_order": "ferromagnetic"}, "notes_on_the_results": {"notes": ["At Sn the calculation gives a contact hyperfine field of +2.8 T, counted as positive along the crystal's net spin moment.", "By Löwdin's projections, Sn's valence shell holds 1.19 s and 3.02 p electrons. These counts move charge from anions to cations, so they compare only between sites with like neighbours, and to about 0.03 electron. In a few test crystals an s electron was worth about +3.6 mm/s of shift, and a p electron −0.4."]}, "run_times": {"this_property": ["r²SCAN single point with electric field gradients, 2 runs (8 atoms, spin-polarised): 25 s (1,372 k-points) and 33 s (2,662 k-points) on 16 vCPUs (AMD EPYC).", "r²SCAN single point (8 atoms, 686 k-points, spin-polarised): 49 s on 4 vCPUs (AMD EPYC).", "Together these used 19 vCPU-minutes."]}}